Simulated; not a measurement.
{"formula": "Na2CuPdBr6", "space_group": "P2_1/c", "property": "orbital make-up of the electronic states", "method": {"name": "r²SCAN+U+rVV10 (U = 3 eV on Cu), with Löwdin's projections of the states", "program": "our DFT code", "known_error": "In our tests on eleven compounds of Cr to Ni, VASP's U, which acts on other orbitals than our DFT code's, gave the d states 1 to 9 points more of the valence edge, in one made the lowest empty state another band's, and moved the d states' centre up by up to 0.4 eV and the anion's p down by up to 0.6 in the five where those were compared, while another choice of orbitals often changes a share by 10 to 60% of itself."}, "notes": ["Our DFT code projects the states on free atoms' orbitals, made orthogonal by Löwdin's method, and our own script averages over energy, so counts and shares are approximate.", "A shell's centre is the mean energy of the middle 80% of its filled states, over all its element's atoms, and its marks are the means around their 10% and 90% points. Its count includes its share of the bonds, so a formally empty shell has one too.", "Energies are from the valence-band top, and states are counted down to −12 eV, or −17 for Br 4p. A shell may have gaps between its marks, so its centre is a mean and needn't be a level. Weight in a distant band can pull a mark far out, and the centre too.", "The U lowers the filled states of the shell that it acts on and raises the empty ones, so these figures depend on its size.", "The shares of the highest filled and the lowest empty state are means over any states that are degenerate with them. Those within 0.3 eV can differ, since a flatter band nearby can outweigh that state.", "The rest of the states lies in shells that aren't named, such as most elements' outer s, or in no orbital, as between the atoms. Most metals' empty p shells aren't projected on, so their neighbours' counts and shares take in part of that weight.", "These states are calculated without spin–orbit coupling, which would split Br 4p.", "The remaining notes are on the crystal's structure and ground state.", "r²SCAN+U+rVV10 can choose the wrong magnetic order, or give one to a crystal that really has none."], "caution": "The crystal's structure or ground state is in some doubt; see the notes after the results.", "structure": {"cell": {"a": 6.682, "b": 7.3, "c": 11.762, "beta": 122.69}, "sites": [["Na", "4e", 0.2017, 0.1029, 0.7431], ["Cu", "2a", 0, 0, 0], ["Pd", "2d", 0.5, 0, 0.5], ["Br", "4e", 0.1393, 0.1824, 0.4457], ["Br", "4e", 0.2484, 0.6776, 0.444], ["Br", "4e", 0.3784, 0.0179, 0.2571]], "relaxed_in": "r²SCAN+U+rVV10 (U = 3 eV on Cu)", "starting_structure": "a calculated one from the Alexandria database"}, "values": {"filled_shells": {"Cu 3d": {"electrons_per_atom": 9.7, "centre_eV": -2.46, "lower_mark_eV": -3.8, "upper_mark_eV": -1.1}, "Pd 4d": {"electrons_per_atom": 8.7, "centre_eV": -3.07, "lower_mark_eV": -4.8, "upper_mark_eV": -1.2}, "Br 4p": {"electrons_per_atom": 5.5, "centre_eV": -2.67, "lower_mark_eV": -4.7, "upper_mark_eV": -1.1}}, "shares_within_0.3_eV_of_the_valence_band_top_percent": {"Br 4p": 58, "Pd 4d": 23, "Cu 3d": 13, "the rest": 5}, "shares_within_0.3_eV_of_the_conduction_band_bottom_percent": {"Br 4p": 51, "Pd 4d": 40, "Cu 3d": 3, "the rest": 6}, "shares_of_the_highest_filled_state_percent": {"Br 4p": 57, "Pd 4d": 23, "Cu 3d": 14, "the rest": 6}, "shares_of_the_lowest_empty_state_percent": {"Br 4p": 50, "Pd 4d": 39, "Cu 3d": 2, "the rest": 9}}, "ground_state": {"method": "r²SCAN+U+rVV10", "program": "our DFT code", "energy_above_hull_meV_per_atom": 39, "magnetic_order": "antiferromagnetic"}, "notes_on_the_results": {"notes": ["The remaining notes are on the crystal's structure and ground state.", "The crystal has moments on Pd, which has no U, and in our tests on such compounds so narrow a gap in r²SCAN+U+rVV10 was typically a seventh of HSE06's."]}, "run_times": {"this_property": ["Our DFT code, r²SCAN+U+rVV10 single point with density of states (40 atoms, 48 k-points, 294-point k-mesh for the density of states, spin-polarised): 20 min on 16 vCPUs (Intel Xeon)."]}}